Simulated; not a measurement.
{"series": "Ir on La's site in different crystals", "what_changes": "the host, in order of its band gap", "about": "These values are gathered from the members' own records, and the series may have further members that aren't given here. A pair of members is compared in the methods that have both. The methods disagree on it if two put it in opposite orders, each by more than any stated margin, and it's otherwise too close to tell if one is within that margin. Signs are counted likewise. A percentage is null where the mean size is within the margin. Agreement between methods doesn't show that they're right.", "quantities": [{"quantity": "the donor level, at which it stops being positive, in eV below the conduction-band bottom", "methods_and_checks": ["Each member is one guest atom in a supercell at one k-point, corrected for the cell's size, and usually by a larger cell in r²SCAN, which in narrow gaps has four. With VASP its structures were searched for in PBEsol and relaxed in r²SCAN, with rVV10 where that is named. The hybrids HSE06 and DD-RSH-CAM, in our DFT code, start mainly from those and from each other's, and r²SCAN's levels are set against HSE06's band edges, so the three aren't independent. Spin–orbit coupling is left out. Where an element has several sites, members may be on different ones. A value that isn't settled is left out, and the members' own records have further doubts. On 104 measured levels r²SCAN was 14% of the gap off on average, which passed our mark. It missed on 3d metals on a site and in Ge. On 105 measured levels HSE06 was 13% of the gap off on average, which passed our mark. It missed on 3d metals on a site, on interstitials and in Ge. On 98 measured levels DD-RSH-CAM was 16% of the gap off on average, which passed our mark. It missed on 3d metals on a site, on interstitials, in Ge, on single acceptors, on interstitial hydrogen and on 3d metals. The tests of the method as it's run here weren't blind: the calculation, and our rules for which values count, were refined after results on those cases had been seen, though nothing was fitted to them. In earlier blind tests against measurement, all three passed our mark on hydrogen and missed it on single donors, and r²SCAN passed it on 3d metals and missed it on single acceptors. A level in the gap is never negative, so the tally of signs says nothing here."], "members": [{"member": "La2O3 (Ia-3)", "note": "It has no larger supercell.", "r²SCAN": 2.56, "HSE06": 2.64, "DD-RSH-CAM": 3.06}, {"member": "La2O3 (P-3m1)", "note": "It is (+2/0) in r²SCAN and HSE06. At a charge of +6 the larger supercell gave no usable energy for its lowest state.", "r²SCAN": 3.3, "HSE06": 3.35, "DD-RSH-CAM": 3.7}], "agreement": {"margin": 0.05, "all methods": {"on_each_member's_sign": {"agree": 2, "disagree": 0}, "on_each_pair's_order": {"agree": 1, "disagree": 0}}, "HSE06 against r²SCAN": {"on_each_member's_sign": {"agree": 2, "disagree": 0}, "on_each_pair's_order": {"agree": 1, "disagree": 0}, "mean_difference": 0.065, "mean_absolute_difference_as_percent_of_the_mean_size": 2.2, "mean_absolute_difference_in_changes_between_members_as_percent_of_their_mean_size": 4.1}, "DD-RSH-CAM against r²SCAN": {"on_each_member's_sign": {"agree": 2, "disagree": 0}, "on_each_pair's_order": {"agree": 1, "disagree": 0}, "mean_difference": 0.45, "mean_absolute_difference_as_percent_of_the_mean_size": 15.4, "mean_absolute_difference_in_changes_between_members_as_percent_of_their_mean_size": 13.5}}}, {"quantity": "the acceptor level, at which it turns negative, in eV above the valence-band top", "methods_and_checks": ["Each member is one guest atom in a supercell at one k-point, corrected for the cell's size, and usually by a larger cell in r²SCAN, which in narrow gaps has four. With VASP its structures were searched for in PBEsol and relaxed in r²SCAN, with rVV10 where that is named. The hybrids HSE06 and DD-RSH-CAM, in our DFT code, start mainly from those and from each other's, and r²SCAN's levels are set against HSE06's band edges, so the three aren't independent. Spin–orbit coupling is left out. Where an element has several sites, members may be on different ones. A value that isn't settled is left out, and the members' own records have further doubts. On 104 measured levels r²SCAN was 14% of the gap off on average, which passed our mark. It missed on 3d metals on a site and in Ge. On 105 measured levels HSE06 was 13% of the gap off on average, which passed our mark. It missed on 3d metals on a site, on interstitials and in Ge. On 98 measured levels DD-RSH-CAM was 16% of the gap off on average, which passed our mark. It missed on 3d metals on a site, on interstitials, in Ge, on single acceptors, on interstitial hydrogen and on 3d metals. The tests of the method as it's run here weren't blind: the calculation, and our rules for which values count, were refined after results on those cases had been seen, though nothing was fitted to them. In earlier blind tests against measurement, all three passed our mark on hydrogen and missed it on single donors, and r²SCAN passed it on 3d metals and missed it on single acceptors. A level in the gap is never negative, so the tally of signs says nothing here."], "members": [{"member": "La2O3 (Ia-3)", "note": "It has no larger supercell.", "r²SCAN": 3.04, "HSE06": 3.16, "DD-RSH-CAM": 4.08}, {"member": "La2O3 (P-3m1)", "note": "At a charge of +6 the larger supercell gave no usable energy for its lowest state.", "r²SCAN": 2.7, "HSE06": 2.7, "DD-RSH-CAM": 3.41}], "agreement": {"margin": 0.05, "all methods": {"on_each_member's_sign": {"agree": 2, "disagree": 0}, "on_each_pair's_order": {"agree": 1, "disagree": 0}}, "HSE06 against r²SCAN": {"on_each_member's_sign": {"agree": 2, "disagree": 0}, "on_each_pair's_order": {"agree": 1, "disagree": 0}, "mean_difference": 0.06, "mean_absolute_difference_as_percent_of_the_mean_size": 2.1, "mean_absolute_difference_in_changes_between_members_as_percent_of_their_mean_size": 35.3}, "DD-RSH-CAM against r²SCAN": {"on_each_member's_sign": {"agree": 2, "disagree": 0}, "on_each_pair's_order": {"agree": 1, "disagree": 0}, "mean_difference": 0.875, "mean_absolute_difference_as_percent_of_the_mean_size": 30.5, "mean_absolute_difference_in_changes_between_members_as_percent_of_their_mean_size": 97.1}}}, {"quantity": "formation energy from the elements at 0 K, with the Fermi level in mid-gap, in eV", "methods_and_checks": ["The guest comes from its element at 0 K, and any atom that it replaces returns to its own, so no compound limits their chemical potentials. The Fermi level is in the middle of HSE06's gap, and each method has its own lowest charge there. The elements have r²SCAN's structures and magnetic orders in each method, but for weak moments and moves worth under 0.05 eV, and any change that r²SCAN found in a larger supercell is added in each. Unless it's noted otherwise, the r²SCAN and rev-vdW-DF2 values are VASP's, shifted by our DFT code's difference from it on single points in r²SCAN. The HSE06 value comes from the same code and supercells as its levels, with no dispersion forces. The rev-vdW-DF2 value comes from single points in VASP on r²SCAN's structures and spins, at each charge within 0.5 eV of the lowest in r²SCAN. HSE06's and rev-vdW-DF2's formation energies haven't been checked against measurements."], "members": [{"member": "La2O3 (Ia-3)", "note": "The shift of VASP's values is 0.23 eV downwards. It has no larger supercell.", "r²SCAN": 9.29, "rev-vdW-DF2": 9.3}, {"member": "La2O3 (P-3m1)", "note": "The charge in mid-gap is 0 in r²SCAN, 0 in HSE06, −1 in rev-vdW-DF2. HSE06's value rests on elemental Ir and La, and a hybrid is poorly suited to a metal with partly filled d bands. The shift of VASP's values is 0.25 eV downwards. At a charge of +6 the larger supercell gave no usable energy for its lowest state.", "r²SCAN": 8.77, "HSE06": 8.44, "rev-vdW-DF2": 8.65}], "agreement": {"margin": 0.1, "all methods": {"on_each_member's_sign": {"agree": 2, "disagree": 0}, "on_each_pair's_order": {"agree": 1, "disagree": 0}}, "rev-vdW-DF2 against r²SCAN": {"on_each_member's_sign": {"agree": 2, "disagree": 0}, "on_each_pair's_order": {"agree": 1, "disagree": 0}, "mean_difference": -0.055, "mean_absolute_difference_as_percent_of_the_mean_size": 0.7, "mean_absolute_difference_in_changes_between_members_as_percent_of_their_mean_size": 25.0}}}]}